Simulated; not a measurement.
{"step": "HCN* → CH* + N*", "face": "θ-CuAl₂(101)", "about": "Part of a network of reactions for the thermal atomic layer deposition of CuAl2 on itself. The slab was cut from the crystal at rev-vdW-DF2's lattice (a = 6.044, c = 4.870 Å), and is 6.3 Å thick, with its lowest 42% of atoms held and Al and Cu outermost. In rev-vdW-DF2 its surface energy is 20% above that of the lowest face that was tried, (001), at chemical potentials midway between those of the film's equilibria with its two neighbouring solids. In rev-vdW-DF2's tests of this slab with Cl, CO and an adatom, a finer k-mesh than the energies' moved an energy of adsorption by up to 0.03 eV (2.5%), a wider cell (where the site was the same) by 0.01 eV (1.1%), and more held layers by 0.11 eV (10.4%), where the percentages are of those energies' mean size. By rev-vdW-DF2's static energies this ending would take up more Al even at the film's Al-poor limit, so a lone fragment here binds to a face that would probably be partly covered. The film is taken to be this form of the crystal, though it may grow in another, or be amorphous.", "method": "Plane-wave PAW DFT in our DFT code. rev-vdW-DF2 made the structures and vibrations, from starts that learned potentials proposed, and r²SCAN+rVV10, optB88-vdW and RPBE are single points on those structures. optB88-vdW is close kin to rev-vdW-DF2, so their agreement shows little, and RPBE has no dispersion, so it binds large fragments too weakly. A star marks what is adsorbed. Each fragment is alone in its cell on a clean face, where a film that grows is crowded and rough. Energies are electronic, with no zero-point energy unless they say so. The slab is Al48Cu24, with its lowest 30 atoms held, in a cell of 1.41 nm² by 22.5 Å, with a dipole correction. Its k-mesh is 2×2 shifted for structures and 3×3 shifted for energies, which are extrapolated from a Gaussian smearing of 0.2 eV. Each energy had a search for lower electronic states. rev-vdW-DF2's also tested for a magnet, and the other methods have spin only where it found one. Wavenumbers are with the slab held still, so by the reduced mass the stretch of a bond to one of its atoms is too low, by up to about half where that atom is much the lighter. Reactants and products are each at their lowest found, and apart, from runs that aren't among those timed here. Free molecules and solids were relaxed in rev-vdW-DF2 too, in cells and meshes of their own, and each method has one cutoff for them and the slab. Atoms count as bonded within 1.22 times the sum of their covalent radii plus 0.1 Å, and hollows of different stacking aren't told apart.", "search": "The learned potential PET-MAD began 18 scans and 40 guesses with the bonds half made, and refined the lowest, which it also tried at 24 other places. Another learned potential climbed from 32 copies of the lowest tops. DFT tried 3 of the lowest paths, and a lower one may exist. Moves between sites and conformers are taken to be faster than the step. One calculator jumped between all these structures, which is the likely cause of any warning on its trajectory's energy.", "known_errors": ["Against 15 barriers of small molecules on Ru, Rh, Ir and NiAl, derived from measurements (three are those of functionals that match molecular beams, one of them RPBE), the mean absolute error was 0.41 eV (46% of the mean size) in rev-vdW-DF2, 0.50 (55%) in r²SCAN+rVV10, 0.35 (39%) in optB88-vdW and 0.16 (18%) in RPBE. On average rev-vdW-DF2 put the 7 from the gas 0.56 eV (77%) too low, the 5 splittings on the surface 0.29 eV (31%) too low and the 3 recombinations 0.28 eV (22%) too high. In rev-vdW-DF2, 29 differences between them of over 0.2 eV (0.87 on average) were 58% off, and 86% had the right sign. So rev-vdW-DF2 missed our pass mark (0.2 eV and 25%, with differences under 50% off and 85% right in sign). RPBE met it. Trends between faces are barely tested. No measured case had a halogen, a precursor or a large ligand, or was on Mo or a silicide.", "A random 162 steps were searched again on PET-MAD alone, about three times as hard and from another seed. In rev-vdW-DF2 its top was over 0.1 eV lower (about 14% of a typical barrier) in 24, and that much higher in 11. Only 10 of the lower ones were converged saddles that lead to the products, and those were at most 0.5 eV lower.", "As a test of the program alone, VASP made r²SCAN+rVV10 single points on the same structures for 1099 steps of smaller fragments without spin. Its barriers differed from our DFT code's by a mean 0.004 eV (0.6% of their mean size), and by at most 0.03."], "outcome": "The top is a saddle that was converged on DFT's forces, with a negative curvature along its mode. DFT relaxations from its two sides gave the structures before and after it. Those could stop at 0.05 eV/Å, so either may be a shelf and no true minimum.", "top_above_the_reactants_eV": {"rev-vdW-DF2": 0.94, "r²SCAN+rVV10": 0.85, "optB88-vdW": 0.87, "RPBE": 1.0, "range": "0.15 eV, 16% of their mean size (0.09 eV without RPBE)"}, "top_above_the_free_molecule_eV": {"rev-vdW-DF2": -0.55, "r²SCAN+rVV10": -0.7, "optB88-vdW": -0.64, "RPBE": 0.37, "range": "1.07 eV, 189% of their mean size (0.15 eV without RPBE)", "signs": "differ, but only by RPBE's"}, "reaction_energy_eV": {"rev-vdW-DF2": -0.51, "r²SCAN+rVV10": -0.6, "optB88-vdW": -0.65, "RPBE": -0.38, "range": "0.27 eV, 50% of their mean size (0.14 eV without RPBE)", "signs": "agree"}, "rates": {"about": "By transition-state theory, at kT/h over the highest in free energy of the top and the two sides, with no tunnelling, diffusion or count of equivalent paths. Where two fragments meet, a constant is per site, and is to be multiplied by both coverages. The adsorbate's atoms vibrate harmonically on a rigid slab, with imaginary modes and those under 50 cm⁻¹ raised to that, which understates the entropy of what is loosely bound.", "°C": [200, 300, 400], "forward": {"rev-vdW-DF2_zero_point_change_to_the_top_eV": -0.06, "rev-vdW-DF2_prefactor_over_the_top_at_300_°C_per_s": "9.5e+12", "log10_rate_constant_per_s": {"rev-vdW-DF2": [3.5, 5.2, 6.4], "r²SCAN+rVV10": [4.6, 6.1, 7.2], "optB88-vdW": [4.4, 5.9, 7.0], "RPBE": [3.0, 4.8, 6.0], "range": [1.6, 1.3, 1.2], "range_without_RPBE": [1.1, 0.9, 0.8]}}, "backward": {"rev-vdW-DF2_zero_point_change_to_the_top_eV": -0.04, "rev-vdW-DF2_prefactor_over_the_top_at_300_°C_per_s": "1.0e+13", "log10_rate_constant_per_s": {"rev-vdW-DF2": [-2.2, 0.5, 2.4], "r²SCAN+rVV10": [-2.1, 0.6, 2.5], "optB88-vdW": [-2.8, 0.0, 1.9], "RPBE": [-1.4, 1.2, 3.0], "range": [1.4, 1.2, 1.1], "range_without_RPBE": [0.7, 0.6, 0.6]}}, "from_the_gas": {"about": "Of an ideal gas that is trapped at every collision, and then either leaves or takes this step, on 15 sites a nm².", "collisions_per_site_and_s_at_10_Pa": [16000.0, 14000.0, 13000.0], "log10_chance_per_collision": {"rev-vdW-DF2": [0.0, 0.0, -0.2], "r²SCAN+rVV10": [0.0, 0.0, 0.0], "optB88-vdW": [0.0, 0.0, 0.0], "RPBE": [-7.8, -7.1, -6.6], "range": [7.8, 7.1, 6.6], "range_without_RPBE": [0.0, 0.0, 0.2]}}}, "in_rev-vdW-DF2": {"apart": {"HCN*": "C to 1 Al and 1 Cu; N to 3 Al", "CH*": "C to 3 Al and 1 Cu", "N*": "N to 4 Al"}, "along_the_path": {"before": {"eV_against_the_top_on_the_structures_mesh": -0.96, "parting_C1–N3_Å": 1.44, "bonded": "C to 2 Al and 1 Cu; N to 3 Al"}, "top": {"eV_against_the_top_on_the_structures_mesh": 0.0, "parting_C1–N3_Å": 2.07, "bonded": "C to 2 Al and 1 Cu; N to 4 Al"}, "after": {"eV_against_the_top_on_the_structures_mesh": -0.96, "parting_C1–N3_Å": 2.76, "bonded": "C to 2 Al and 1 Cu; N to 4 Al"}}, "at_the_top": {"bonds_to_the_slab_Å": {"C1–Al(s)": [1.96, 2.14], "C1–Cu(s)": [1.97], "N3–Al(s)": [1.95, 1.96, 1.97, 2.01]}, "own_bonds_Å": {"C1–H2": 1.1}, "bader_charge_e": -3.22, "bader_charges_e": {"C1": -1.14, "H2": 0.06, "N3": -2.13}, "work_function_eV": {"clean": 4.6, "with_it": 4.47}, "d_band_centre_of_the_bonded_atoms_when_clean_eV": -3.3, "largest_move_of_a_slab_atom_Å": 1.02, "wavenumbers_cm-1": "257i 328 346 447 493 506 695 808 2994", "structure_Å": "C1 0.00 0.00 0.86; H2 0.29 0.33 1.87; N3 1.73 0.44 -0.18; Al(s) 0.25 1.69 -0.43; Cu(s) -1.61 -0.03 -0.27; Al(s) 1.07 -1.44 0.07; Al(s) 2.52 -0.03 -1.91; Al(s) 3.00 1.93 0.07"}}, "notes": ["No barrier was sought between the gas and its adsorbed state."], "notes_on_the_results": {"doubts": ["N* moves an atom of the slab by 0.82 Å, so it doesn't simply lie on the face as that was cut.", "The top moves an atom of the slab by 1.02 Å, so it doesn't simply lie on the face as that was cut."]}, "run_times": ["a search for a fragment's poses with the learned potential PET-MAD (75 atoms): 291 s on 16 vCPUs (Intel Xeon).", "a search for a step's saddles with the learned potential PET-MAD (75 atoms): 273 s on 16 vCPUs (AMD EPYC).", "rev-vdW-DF2 search for a saddle and its ends in our DFT code, with the learned potential PET-MAD choosing the steps, 2 runs (75 atoms): 449 to 502 s each on 16 vCPUs (AMD EPYC, Intel Xeon).", "rev-vdW-DF2 relaxation of a slab in our DFT code (72 atoms): 53 s on 16 vCPUs (Intel Xeon).", "rev-vdW-DF2 single point on a slab in our DFT code, with a search for lower electronic states, 3 runs (72 to 75 atoms): 18 to 276 s each on 16 vCPUs (AMD EPYC, Intel Xeon).", "r²SCAN+rVV10 single point on a slab in our DFT code, with a search for lower electronic states, 2 runs (72 to 75 atoms): 129 to 152 s each on 16 vCPUs (AMD EPYC, Intel Xeon).", "optB88-vdW single point on a slab in our DFT code, with a search for lower electronic states, 2 runs (72 to 75 atoms): 28 to 49 s each on 16 vCPUs (AMD EPYC).", "RPBE single point on a slab in our DFT code, with a search for lower electronic states, 2 runs (72 to 75 atoms): 21 to 46 s each on 16 vCPUs (AMD EPYC, Intel Xeon).", "searches for saddles and their ends with a learned potential, and not DFT (75 atoms): 11 s on one shared H100.", "rev-vdW-DF2 force constants of an adsorbate by finite differences in our DFT code (75 atoms): 266 s on 16 vCPUs (Intel Xeon)."]}